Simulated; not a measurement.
{"formula": "CoV2S4", "space_group": "C2/m", "property": "plasma frequency and Fermi velocity", "method": {"name": "r²SCAN", "program": "The DFT code and BoltzTraP2 26.3.1", "known_error": "In our tests on 28 metals, its plasma frequencies missed the measured ones by 13% in the median and were mostly too high, most of all in the magnets Fe and FeSn, at 1.7 and 2.6 times the measured."}, "notes": ["BoltzTraP2 interpolated the bands from 11776 irreducible k-points. The sums over the Fermi surface are at 300 K, without spin–orbit coupling. The plasma frequency is Drude's, unscreened. All electrons are taken to have one mean free path λ, which isn't calculated. Correlations that make electrons heavier are left out.", "These are the figures of the magnetic order that is given, and can change much with that order.", "The remaining notes are on the crystal's structure and ground state.", "r²SCAN can give a metal moments that are too large, or that the real one lacks, and can choose the wrong order."], "caution": "Some of these results are doubtful; see the notes after them.", "structure": {"cell": {"a": 12.455, "b": 3.465, "c": 5.883, "beta": 116.81}, "sites": [["Co", "2a", 0, 0, 0], ["V", "4i", 0.2589, 0, 0.2915], ["S", "4i", 0.117, 0, 0.4502], ["S", "4i", 0.3641, 0, 0.0228]], "relaxed_in": "r²SCAN", "starting_structure": "a calculated one from the Materials Project"}, "values": {"plasma_frequency_eV": 0.64, "rms_fermi_velocity_1e5_m_per_s": 2.22, "resistivity_times_mean_free_path_1e-16_ohm_m2": 277, "lowest_plasma_frequency_eV": 0.37, "highest_plasma_frequency_eV": 0.97, "resistivity_times_mean_free_path_along_best_axis_1e-16_ohm_m2": 132, "resistivity_times_mean_free_path_along_worst_axis_1e-16_ohm_m2": 672, "spin_polarisation_of_current_percent": 100}, "ground_state": {"method": "r²SCAN", "program": "dft", "energy_above_hull_meV_per_atom": 30, "magnetic_order": "ferrimagnetic"}, "notes_on_the_results": {"notes": ["The plasma frequency is 0.97 eV at 2° from the normal to the ab plane, 0.40 at 2° from a and 0.37 along b, with a root mean square of 0.64.", "The resistivity times λ is 132 × 10⁻¹⁶ Ω m² at 4° from the normal to the ab plane, 578 at 4° from a and 672 along b, with a harmonic mean of 277.", "The mean plasma frequency is 0.64 eV for the majority spin and 0.00 eV for the minority spin, which add in squares. In these sums the two spins have 0.05 and 0.00 states per eV and atom. With one relaxation time, the current's spin polarisation is 100%, in favour of the majority spin.", "In this method it has few carriers, whose number rests on a slight overlap of the bands, so these figures are only rough.", "The remaining notes are on the crystal's structure and ground state.", "The ground state's bands, in r²SCAN, touch or overlap only slightly, and that functional can close a real gap."]}, "run_times": {"this_property": ["r²SCAN single point with band energies, 25 runs (7 atoms, 972 k-points, spin-polarised): from 19 s (bands at 320 k-points) to 33 s (bands at 792 k-points) on 16 vCPUs, summing to 11 min.", "BoltzTraP2, band interpolation and Boltzmann transport, 3 runs (7 atoms, 7 bands): from 5 s (176 irreducible k-points) to 12 s (1,352 irreducible k-points) on 4 vCPUs (AMD EPYC), summing to 22 s.", "BoltzTraP2, band interpolation and Boltzmann transport, 2 runs (7 atoms, 7 bands): 1.9 min (3,958 irreducible k-points) and 7.4 min (11,776 irreducible k-points) on 32 vCPUs (AMD EPYC).", "Together these used 7.9 vCPU-hours."]}}